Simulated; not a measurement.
{"series": "A radical breaks one of a surface atom's bonds (the etchant: F; the surface: Si(100)-(2×1), with one F on each dimer atom; the site: 1; the atom's end groups: F₂; the atom's bonds to the solid: 2; the atom that the radical attacks: the reacting one; the earlier steps: 1 × F₂; the kind of bond: one to the solid)", "what_changes": "the atom's replaced neighbours, and where an atom has unlike bonds the one that breaks", "about": "These values are gathered from the members' own records, and the series may have further members that aren't given here. A pair of members is compared in the methods that have both. The methods disagree on it if two put it in opposite orders, each by more than any stated margin, and it's otherwise too close to tell if one is within that margin. Signs are counted likewise. A percentage is null where the mean size is within the margin. Agreement between methods doesn't show that they're right.", "quantities": [{"quantity": "the largest rise on the whole way from the reactants to the products, any desorption included, in eV", "methods_and_checks": ["Plane-wave PAW DFT on slabs in the DFT code, with no zero-point terms. A learned potential proposed the structures, r²SCAN+rVV10 converged them, and any other method is a single point on those. For five abstractions of H from silanes and germane by H or Br atoms in the gas, whose measured activation energies are 0.03 to 0.22 eV, r²SCAN+rVV10 and HSE06-D3(BJ) gave no barrier, and CCSD(T) on r²SCAN+rVV10's paths was 67% too low, so all missed our mark. The highest step of one atom's removal didn't predict the measured activation energies of eight whole etches of Si and SiO₂, and missed our mark. Three of those, all by halogens or their atoms, had a stage for which no path to a stable product was found, and the other five were off by 0.8 eV on average (about 80%). RPBE has no dispersion term, so can put a state that dispersion binds, as it does a large adsorbed molecule, far too high. The methods' agreement is therefore also counted without it. A value “on a cluster” is a hybrid's on the slab, corrected to the named method on a cluster that is cut from it, and so isn't independent of that hybrid's."], "members": [{"member": "1 Ge, bond to *Ge (a back bond)", "note": "No saddle was found. Its own record lists a doubt. Its path was found by leading the etchant in along one line, and a free one may react elsewhere first.", "r²SCAN+rVV10": 0.0}, {"member": "1 Ge, bond to *Si (a back bond)", "note": "No saddle was found. Its own record lists a doubt. A search for the etchant's first reaction there has a record of its own. Its path was found by leading the etchant in along one line, and a free one may react elsewhere first.", "r²SCAN+rVV10": 0.0}, {"member": "2 Ge, bond to *Ge (a back bond)", "note": "No saddle was found. Its own record lists a doubt. Its path was found by leading the etchant in along one line, and a free one may react elsewhere first.", "r²SCAN+rVV10": 0.0}, {"member": "3 Ge, bond to *Ge (a back bond)", "note": "No saddle was found. Its own record lists a doubt. Its path was found by leading the etchant in along one line, and a free one may react elsewhere first.", "r²SCAN+rVV10": 0.0}, {"member": "none, bond to *Si (a back bond)", "note": "No saddle was found. Its own record lists a doubt. A search for the etchant's first reaction there has a record of its own. Its path was found by leading the etchant in along one line, and a free one may react elsewhere first.", "r²SCAN+rVV10": 0.0}]}, {"quantity": "the reaction energy, in eV", "methods_and_checks": ["Plane-wave PAW DFT on slabs in the DFT code, with no zero-point terms. A learned potential proposed the structures, r²SCAN+rVV10 converged them, and any other method is a single point on those. For five abstractions of H from silanes and germane by H or Br atoms in the gas, whose measured activation energies are 0.03 to 0.22 eV, r²SCAN+rVV10 and HSE06-D3(BJ) gave no barrier, and CCSD(T) on r²SCAN+rVV10's paths was 67% too low, so all missed our mark. The highest step of one atom's removal didn't predict the measured activation energies of eight whole etches of Si and SiO₂, and missed our mark. Three of those, all by halogens or their atoms, had a stage for which no path to a stable product was found, and the other five were off by 0.8 eV on average (about 80%). RPBE has no dispersion term, so can put a state that dispersion binds, as it does a large adsorbed molecule, far too high. The methods' agreement is therefore also counted without it. A value “on a cluster” is a hybrid's on the slab, corrected to the named method on a cluster that is cut from it, and so isn't independent of that hybrid's."], "members": [{"member": "1 Ge, bond to *Ge (a back bond)", "note": "Its own record lists a doubt.", "r²SCAN+rVV10": -4.23, "CCSD(T) on a cluster": -4.1, "HSE06-D3(BJ)": -3.96, "rev-vdW-DF2": -4.33, "RPBE": -3.93, "ωB97M-V on a cluster": -4.15}, {"member": "1 Ge, bond to *Si (a back bond)", "note": "Its own record lists a doubt. A search for the etchant's first reaction there has a record of its own.", "r²SCAN+rVV10": -4.1, "CCSD(T) on a cluster": -3.98, "HSE06-D3(BJ)": -3.85, "rev-vdW-DF2": -4.17, "RPBE": -3.78, "ωB97M-V on a cluster": -3.98}, {"member": "2 Ge, bond to *Ge (a back bond)", "note": "Its own record lists a doubt.", "r²SCAN+rVV10": -4.22, "CCSD(T) on a cluster": -4.09, "HSE06-D3(BJ)": -3.96, "rev-vdW-DF2": -4.33, "RPBE": -3.95, "ωB97M-V on a cluster": -4.14}, {"member": "3 Ge, bond to *Ge (a back bond)", "note": "Its own record lists a doubt.", "r²SCAN+rVV10": -4.2, "CCSD(T) on a cluster": -4.06, "HSE06-D3(BJ)": -3.93, "rev-vdW-DF2": -4.3, "RPBE": -3.92, "ωB97M-V on a cluster": -4.11}, {"member": "none, bond to *Si (a back bond)", "note": "Its own record lists a doubt. A search for the etchant's first reaction there has a record of its own.", "r²SCAN+rVV10": -4.11, "CCSD(T) on a cluster": -3.99, "HSE06-D3(BJ)": -3.86, "rev-vdW-DF2": -4.18, "RPBE": -3.76, "ωB97M-V on a cluster": -3.99}], "agreement": {"margin": 0.03, "all methods but CCSD(T) on a cluster and RPBE and ωB97M-V on a cluster": {"on_each_member's_sign": {"agree": 5, "disagree": 0}, "on_each_pair's_order": {"agree": 6, "disagree": 0, "too_close_to_tell": 4}}, "all methods": {"on_each_member's_sign": {"agree": 5, "disagree": 0}, "on_each_pair's_order": {"agree": 6, "disagree": 0, "too_close_to_tell": 4}}, "HSE06-D3(BJ) against r²SCAN+rVV10": {"on_each_member's_sign": {"agree": 5, "disagree": 0}, "on_each_pair's_order": {"agree": 6, "disagree": 0, "too_close_to_tell": 4}, "mean_difference": 0.26, "mean_absolute_difference_as_percent_of_the_mean_size": 6.2, "mean_absolute_difference_in_changes_between_members_as_percent_of_their_mean_size": 16.2}, "rev-vdW-DF2 against r²SCAN+rVV10": {"on_each_member's_sign": {"agree": 5, "disagree": 0}, "on_each_pair's_order": {"agree": 6, "disagree": 0, "too_close_to_tell": 4}, "mean_difference": -0.09, "mean_absolute_difference_as_percent_of_the_mean_size": 2.2, "mean_absolute_difference_in_changes_between_members_as_percent_of_their_mean_size": 29.7}, "CCSD(T) on a cluster against r²SCAN+rVV10": {"on_each_member's_sign": {"agree": 5, "disagree": 0}, "on_each_pair's_order": {"agree": 6, "disagree": 0, "too_close_to_tell": 4}, "mean_difference": 0.128, "mean_absolute_difference_as_percent_of_the_mean_size": 3.1, "mean_absolute_difference_in_changes_between_members_as_percent_of_their_mean_size": 13.5}, "RPBE against r²SCAN+rVV10": {"on_each_member's_sign": {"agree": 5, "disagree": 0}, "on_each_pair's_order": {"agree": 6, "disagree": 0, "too_close_to_tell": 4}, "mean_difference": 0.304, "mean_absolute_difference_as_percent_of_the_mean_size": 7.3, "mean_absolute_difference_in_changes_between_members_as_percent_of_their_mean_size": 54.1}, "ωB97M-V on a cluster against r²SCAN+rVV10": {"on_each_member's_sign": {"agree": 5, "disagree": 0}, "on_each_pair's_order": {"agree": 6, "disagree": 0, "too_close_to_tell": 4}, "mean_difference": 0.098, "mean_absolute_difference_as_percent_of_the_mean_size": 2.3, "mean_absolute_difference_in_changes_between_members_as_percent_of_their_mean_size": 32.4}}}]}